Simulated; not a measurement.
{"formula": "Au3Sn4", "space_group": "C2/m", "property": "optical response and colour of a metal", "method": {"name": "r²SCAN", "program": "dft", "known_error": "In our tests on 21 metals, its reflectance near 633 nm missed the measured one by 4 percentage points in the median, but by 19 to 28 in copper, TiN and AuAl₂, and in an earlier test by 38 in VN."}, "notes": ["The spectrum is that of independent particles, without local fields or spin–orbit coupling. The free electrons' damping isn't calculated, but taken as 0.1 eV. The transitions between bands are smeared by 0.1 eV, and their lifetimes, which would smooth peaks and dips, are left out.", "A reflectance is a flat surface's at normal incidence, and the colour is that of its mirror reflection in daylight. They and ε are means over polarisations. The film is free-standing and has that mean ε, and the sunlight is AM1.5G. The sphere is far smaller than the wavelength, and a value for a range is a mean over photon energy.", "r²SCAN puts the filled d bands of Au too high, so any transitions from them begin too low, in a true metal by some tenths of an eV.", "The lowest plasmon is taken as the first energy at which ε₁ rises through zero with an ε₂ under 2, or under 5 if that zero is sharp. The strongest peak of energy loss can lie far higher. Over 8 eV ε₁ often grazes zero, so the plasmon can be many eV wide, and another zero could have counted. Its energy hasn't been tested against measurement."], "values": {"unscreened_plasma_energy_of_free_electrons_eV": 6.25, "least_unscreened_plasma_energy_over_polarisations_eV": 5.4, "polarisation_of_plasmon_and_onset": "in the direction in which the crystal conducts best", "lowest_plasmon_eV": 12.74, "interband_onset_eV": null, "reflectance_percent": {"450 nm": 73, "550 nm": 73, "633 nm": 76, "650 nm": 76}, "permittivity_at_633_nm": {"ε1": -23, "ε2": 26}, "interband_ε2": {"0.5 eV": 91, "0.75 eV": 73, "1 eV": 58, "1.25 eV": 44, "1.5 eV": 37, "2 eV": 24, "3 eV": 9.9, "5 eV": 4.5}, "plasmonic_quality_−ε1/ε2_at_633_nm": 0.89, "colour_CIELAB": {"L*": 89, "a*": 1, "b*": 1, "C*": 1}, "sunlight_absorbed_by_an_opaque_piece_percent": 24, "daylight_through_a_10_nm_film_percent": 17, "width_of_hyperbolic_range_eV": 0.0, "absorption_of_a_small_sphere_in_water_um2_per_um3": {"400 to 700 nm": 11, "700 to 1350 nm": 2.7}, "mean_interband_ε2_from_800_to_2500_nm": 58}, "structure": {"cell": {"a": 7.883, "b": 4.553, "c": 9.738, "beta": 106.13}, "sites": [["Au", "2a", 0, 0, 0], ["Au", "4i", 0.0986, 0, 0.301], ["Sn", "4i", 0.2031, 0, 0.6064], ["Sn", "4i", 0.3783, 0, 0.1345]], "relaxed_in": "r²SCAN", "starting_structure": "a calculated one from the Alexandria database"}, "ground_state": {"method": "r²SCAN", "program": "dft", "energy_above_hull_meV_per_atom": 23, "magnetic_order": "none"}, "notes_on_the_results": {"notes": ["The free electrons' plasma energy is 6.25 eV (6.7 along a, 6.6 along b and 5.4 perpendicular to the ab plane). The plasmon is given for light polarised in the direction in which the crystal conducts best. With the transitions between bands, the lowest plasmon lies at 12.74 eV, where that polarisation's ε₁ rises through zero and ε₂, with the free electrons' part, is 0.96.", "For light polarised in the direction in which the crystal conducts best, the ε₂ of the transitions between bands is already over 1 at 0.3 eV, the lowest energy that is looked at, so no onset is given. A clear window, in which it stays under 1 just above the plasmon, is looked for only where the plasmon lies under 5 eV.", "The absorption of a small sphere of it in water has no strong, clear peak between 0.5 and 5 eV, but rises to 119 μm² per μm³ by 5 eV. The sphere's plasmon needs ε₁ near −3.5 and a small ε₂.", "The remaining notes are on the crystal's structure and ground state.", "The crystal's structure is within 0.1 Å of space group R-3m."]}, "run_times": {"this_property": ["r²SCAN single point with independent-particle optics (7 atoms, 384 k-points, 48 empty bands): 32 min on 4 vCPUs (AMD EPYC)."]}}